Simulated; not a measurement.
{"formula": "C11H14N2O", "space_group": "C2/c", "property": "relaxed structure and formation energy", "method": {"name": "r²SCAN+rVV10", "program": "dft", "known_error": "On molecular and organic crystals with hydrogen in our tests, none with a Hubbard U, it put 14 formation energies 0.1 eV per atom below their measured enthalpies, and made volumes 5% too small, on average. Its competing phases and elements may have used any of our builds. Put on one zero, their energies agreed within 0.13 meV per atom in nine of ten, but about one magnetic run in fifty ended in another state."}, "notes": ["The hull is built from a list of measured and predicted phases of these elements, in the same method. Most of those were relaxed by a learned potential and then loosely by DFT, which in a few left the potential's cell as it was.", "The formation energy leaves out zero-point energy, which matters with so much hydrogen.", "The cohesive energy is relative to free atoms, and not to free molecules.", "An organic compound can lie far above the hull and still keep, since its bonds change only over high barriers.", "The groups are judged by their atoms' distances, and leave out bonds to metals.", "A label such as C1 counts that element's sites, in the structure's order.", "The formation energy is relative to graphite, H₂ molecules, O₂ molecules and N₂ molecules.", "Our list of phases has no other structure of this formula, so none was compared.", "In a crystal of molecules, the gap in r²SCAN+rVV10 was typically 35 to 45% narrower than by G₀W₀ in our tests."], "values": {"formation_energy_eV_per_atom": -0.109, "energy_above_hull_meV_per_atom": 181, "cohesive_energy_eV_per_atom": 4.75, "band_gap_eV": 3.82, "gap_is_direct": true, "least_direct_gap_eV": 3.82, "density_g_per_cm3": 1.27, "volume_Å3_per_atom": 8.9, "magnetic_order": "none", "covalent_groups_of_non_metals_per_formula_unit": {"C11H14N2O": 1}, "dimensions_of_bonding": 0, "is_polar": false, "nearest_neighbours_Å": {"C–H": 1.09, "C–N": 1.16, "C–O": 1.22}, "neighbours": {"C1": "1 O at 1.22 Å and 2 C at 1.51 Å", "C2, C4 and C5": "2 H at 1.09 to 1.10 Å (107 to 108° apart) and 2 C at 1.45 to 1.54 Å (C–C–C 104 to 113°)", "C3": "1 H at 1.10 Å and 3 C (1 at 1.51, 1 at 1.52 and 1 at 1.53 Å)", "C6": "1 N at 1.16 Å and 1 C at 1.45 Å (N–C–C 178°)", "H1, H2, H3, H4, H5, H6 and H7": "1 C at 1.09 to 1.10 Å", "O": "1 C at 1.22 Å", "N": "1 C at 1.16 Å"}, "lowest_mixture_of_other_formulas": [{"formula": "C", "share_of_atoms": 0.339}, {"formula": "CH4", "space_group": "I-43m", "share_of_atoms": 0.268, "formation_energy_eV_per_atom": -0.258, "structure_is_from": "the Materials Project"}, {"formula": "NH3·H2O", "space_group": "Pbca", "share_of_atoms": 0.25, "formation_energy_eV_per_atom": -0.675}, {"formula": "NH3", "space_group": "P2_13", "share_of_atoms": 0.143, "formation_energy_eV_per_atom": -0.365, "structure_is_from": "the Materials Project"}], "energy_above_that_mixture_meV_per_atom": 181}, "structure": {"cell": {"a": 17.804, "b": 7.452, "c": 7.99, "beta": 109.87}, "sites": [["C", "4e", 0, 0.095, 0.25], ["C", "8f", 0.0395, 0.3999, 0.3283], ["C", "8f", 0.0425, 0.2123, 0.4088], ["C", "8f", 0.1242, 0.1406, 0.5203], ["C", "8f", 0.1581, 0.2495, 0.6929], ["C", "8f", 0.2411, 0.2101, 0.7896], ["H", "8f", 0.0032, 0.2089, 0.4897], ["H", "8f", 0.0437, 0.5084, 0.4226], ["H", "8f", 0.0897, 0.4142, 0.2796], ["H", "8f", 0.12, -0.0011, 0.5513], ["H", "8f", 0.1234, 0.2261, 0.7807], ["H", "8f", 0.1551, 0.3932, 0.6628], ["H", "8f", 0.1645, 0.15, 0.4433], ["O", "4e", 0, 0.9317, 0.25], ["N", "8f", 0.1919, 0.3178, 0.1364]], "relaxed_in": "r²SCAN+rVV10", "before_relaxation": {"source": "a measured one from the Crystallography Open Database", "space_group": "C2/c", "cell": {"a": 18.261, "b": 7.818, "c": 8.194, "beta": 111.51}, "sites": [["C", "4e", 0, 0.1052, 0.25], ["C", "8f", 0.0387, 0.3936, 0.3278], ["C", "8f", 0.0428, 0.2159, 0.4073], ["C", "8f", 0.1234, 0.1495, 0.5189], ["C", "8f", 0.1583, 0.2478, 0.6902], ["C", "8f", 0.2401, 0.2055, 0.7864], ["H", "8f", 0.0111, 0.2182, 0.4811], ["H", "8f", 0.0391, 0.4816, 0.4116], ["H", "8f", 0.0826, 0.4126, 0.2903], ["H", "8f", 0.1195, 0.0294, 0.5443], ["H", "8f", 0.128, 0.2231, 0.763], ["H", "8f", 0.154, 0.3695, 0.6651], ["H", "8f", 0.1583, 0.1591, 0.4539], ["O", "4e", 0, 0.95, 0.25], ["N", "8f", 0.1953, 0.3243, 0.1409]]}}, "measured": ["Measured at 294 K: a = 18.261 Å, b = 7.818 Å, c = 8.194 Å and β = 111.51° (Acta Crystallographica E, 2008; COD 2217520). The relaxed volume is 8.4% smaller. In the measured cell, the relaxed fractional coordinates put every atom but H within 0.15 Å of its measured place, and every H within 0.25 Å. A measured place of H is often rough, above all where it was found with X-rays, which hardly see H and put it too near the atom that it is bonded to."], "notes_on_the_results": {"notes": ["DFT reaches this structure both by itself and after a learned potential has taken the relaxation's first steps. No distortion of lower symmetry was looked for, except any that an order of spins or orbitals brings, so the crystal may be unstable against one.", "Its volume ends 8% smaller than in the measured structure from which it began. The calculation leaves out thermal and zero-point expansion.", "The strongest bonds, judged by their lengths, form separate C₁₁H₁₄ON₂ groups, and the shortest contact between those is H–H at 2.24 Å. Between atoms other than H it is C–O at 3.25 Å.", "No moments survive from a start with parallel spins.", "The band gap is direct, at the zone-boundary point k = (1, 0, 0). The valence bands are as high at the zone-boundary point k = (0.5, 0.5, 0), to within 0.01 eV. Here k is in the reciprocal axes of the conventional cell."]}, "run_times": {"relaxation_and_ground_state": ["The learned potential PET-MAD, first guess at the structure, which DFT may not use (56 atoms): 30 s on 4 vCPUs (AMD EPYC).", "r²SCAN+rVV10 single point, 2 runs (56 atoms, 16 k-points, spin-polarised): 8 to 10 s each on 16 vCPUs (AMD EPYC).", "r²SCAN+rVV10 relaxation, 4 runs (56 atoms): from 14 s (100 k-points, 2 steps) to 18 s (16 k-points, 12 steps) on 16 vCPUs (AMD EPYC), summing to 65 s.", "r²SCAN+rVV10 single point with band energies, 2 runs (56 atoms, 3×3×3 k-mesh): 11 s (bands at 28 k-points) and 14 s (bands at 64 k-points) on 16 vCPUs (AMD EPYC).", "Together these used 31 vCPU-minutes."]}}